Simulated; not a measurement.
{"fragment": "H2", "formula": "H2", "covered_by": "SiCl*, 6 in the cell, or 5.7 a nm²", "face": "δ-Ni₂Si(100)", "about": "Part of a network of reactions for the thermal atomic layer deposition of Ni2Si on itself. The slab was cut from the crystal at rev-vdW-DF2's lattice (a = 5.016, b = 3.715, c = 7.040 Å), and is 6.9 Å thick, with its lowest 44% of atoms held and Ni outermost. In rev-vdW-DF2 it had the lowest surface energy, by only 1 to 3%, of 57 endings of 9 low-index faces that aren't polar, each in its smallest cell, at chemical potentials midway between those of the film's equilibria with its two neighbouring solids. In rev-vdW-DF2's tests of this slab with Cl, CO and an adatom, a finer k-mesh than the energies' moved an energy of adsorption by up to 0.007 eV (0.5%), a wider cell (where the site was the same) by 0.009 eV (0.7%), and more held layers by 0.07 eV (5.0%), where the percentages are of those energies' mean size. The film is taken to be this form of the crystal, though it may grow in another, or be amorphous.", "method": "Plane-wave PAW DFT in our DFT code. rev-vdW-DF2 made the structures and vibrations, from starts that learned potentials proposed, and r²SCAN+rVV10, optB88-vdW and RPBE are single points on those structures. optB88-vdW is close kin to rev-vdW-DF2, so their agreement shows little. RPBE has no dispersion, so it binds large fragments too weakly, to the slab and to each other. A star marks what is adsorbed. Energies are electronic, with no zero-point energy unless they say so. PET-MAD ran with D3 dispersion. The slab is Ni48Si24, with its lowest 32 atoms held, in a cell of 1.05 nm² by 25 Å, with a dipole correction. Its k-mesh is 2×2 shifted for structures and 3×3 for energies, which are extrapolated from a Gaussian smearing of 0.2 eV. Each energy had a search for lower electronic states. rev-vdW-DF2's also tested for a magnet, and the other methods have spin only where it found one. In a bond or a structure the slab's atoms are marked (s) and the layer's (l), and z is from the slab's highest atom under the layer alone. Atoms count as bonded within 1.22 times the sum of their covalent radii plus 0.1 Å, and hollows of different stacking aren't told apart. Wavenumbers are with the slab held still, so by the reduced mass the stretch of a bond to one of its atoms is too low, by up to about half where that atom is much the lighter. The layer is held still too, so the stretch of a heavy atom's bond to one of its light atoms can be several times too low. The layer's copies are spectators, and whatever the equation names is added to them. Every structure has that same count, which stay whole on the slab but are arranged anew, and its energy is taken against the layer alone, as its own search arranged it, which needn't be the lowest way. What is added can squeeze the spectators into the rest of a small cell, which can cost more than on a wide face at this coverage. Only a metal atom that is added, bare or in a complex, may bond to spectators, and not if one of its ligands is their like. Any other bond to one counts as another species, and so as another step. Whether such a layer would form, or last at a process's temperature, isn't tested here.", "the_layer_alone_in_rev-vdW-DF2": {"copies_by_their_bonds": {"Si to 3 Ni and 1 Si": 3, "Si to 2 Ni": 2, "Si to 3 Ni": 1}, "contacts_of_bonding_length_between_copies": {"Si–Si": 3}}, "known_errors": ["Against 9 binding energies of H, O and small molecules on Ru, Rh and Ir, derived from measurements, the mean absolute error was 0.33 eV (29% of the mean size) in rev-vdW-DF2, 0.49 (43%) in r²SCAN+rVV10, 0.33 (29%) in optB88-vdW and 0.29 (25%) in RPBE. In rev-vdW-DF2, all of them were too strong. RPBE's error is mostly that of NH₃ and two alkanes, which it binds too weakly or not at all. In rev-vdW-DF2, 7 differences between them of over 0.2 eV (0.61 on average) were 25% off, and 100% had the right sign. So rev-vdW-DF2 missed our pass mark (0.2 eV and 25%, with differences under 50% off and 85% right in sign). Trends between faces are barely tested. No measured case had a halogen, a precursor or a large ligand, or was on Mo or a compound.", "That check is of clean faces. Among spectators only two values were checked, water's binding among O on Ru and CO's barrier to burning among O on Rh (with 0.44 of a layer, against the measured 0.5), and the mean absolute error was 0.18 eV (20% of the mean size) in rev-vdW-DF2, 0.33 (37%) in r²SCAN+rVV10, 0.18 (21%) in optB88-vdW and 0.27 (30%) in RPBE. These are too few for a pass.", "A lower arrangement may exist. A fragment that is no step's reactant has seldom had such a start.", "Of 161 random states and tops on covered faces, a search twice as long from another seed found one lower by over 0.1 eV for 29 (18%), by 1.12 eV at most, and only a higher one for 25. It found one for 1 of the 2 that had none.", "In 14 random cases with no spin in the narrower cells, VASP's r²SCAN+rVV10 gave the saddles' heights over their two ends within 0.008 eV of this program's on average (1.0% of their mean size), and 0.04 eV at worst."], "search": "The learned potential PET-MAD relaxed 56 starts, and then 32 changes to the lowest. The starts brought the free molecule down onto the layer or into a hole in it, or took its poses from the clean face, so a lower form may lie behind a barrier. Some were set aside, as it left the surface (5 starts); a spectator broke up (1 start). Another learned potential relaxed the lowest again. DFT relaxed 6 of the proposed structures. The given state is from one that was taken from the path of a step.", "reaction": "H2(g) → H2*", "its_energy_eV": {"covered": {"rev-vdW-DF2": -0.34, "r²SCAN+rVV10": -0.42, "optB88-vdW": -0.31, "RPBE": -0.05, "range": "0.37 eV, 132% of their mean size (0.11 eV without RPBE)", "signs": "agree"}, "clean": {"rev-vdW-DF2": -0.58, "r²SCAN+rVV10": -0.73, "optB88-vdW": -0.52, "RPBE": -0.37}}, "rise_from_the_clean_face_eV": {"rev-vdW-DF2": 0.24, "r²SCAN+rVV10": 0.31, "optB88-vdW": 0.2, "RPBE": 0.32, "range": "0.12 eV, 45% of their mean size (0.11 eV without RPBE)", "signs": "agree"}, "entrance": "PET-MAD pressed the molecule through the layer onto the slab and lifted it off in several ways, and DFT relaxed only the highest point of the lowest one or two, with the height of its centre held and springs that keep its bonds from stretching far, which can raise it. A point whose layer then moved by over 0.8 Å is passed over, so the easiest way in may be lower. It lay 4.1 Å from the slab, and at -0.07 eV against the free molecule in rev-vdW-DF2. So no clear barrier over the gas was seen, but the potential may hide one further in. The layer moved by up to 0.3 Å in that relaxation, so a point further in may lie higher.", "in_rev-vdW-DF2": {"bonded": "H to 1 Ni (×2)", "bonded_on_the_clean_face": "H to 1 Ni (×2)", "bonds_to_the_slab_Å": {"H1–Ni(s)": [1.66], "H2–Ni(s)": [1.65]}, "own_bonds_Å": {"H1–H2": 0.85}, "bader_charge_e": -0.0, "bader_charges_e": {"H1": -0.0, "H2": 0.0}, "work_function_eV": {"the_layer_alone": 5.45, "with_it": 5.38}, "wavenumbers_cm-1": "300 332 395 875 1454 2944", "to_the_nearest_spectators_Å": ["H1–Cl(l) 3.06", "H1–Cl(l) 3.11", "H2–Si(l) 3.46"], "structure_Å": "H1 0.00 0.00 1.12; H2 -0.56 -0.63 1.19; Ni(s) -0.41 -0.40 -0.43; Cl(l) 2.68 0.19 2.58; Cl(l) -0.01 2.75 2.57; Si(l) -1.33 -4.00 1.00"}, "run_times": ["a search for a fragment's layers with the learned potential PET-MAD (100 atoms): 3,895 s on 16 vCPUs (AMD EPYC).", "anneals by molecular dynamics, and relaxations with a learned potential, and not DFT (84 atoms): 102 s on one shared H100.", "relaxations with a learned potential, and not DFT, 2 runs (84 to 86 atoms): 1 s each on one shared H100.", "rev-vdW-DF2 relaxation of a slab in our DFT code, 11 runs (84 to 86 atoms): 69 to 204 s each on 16 vCPUs (AMD EPYC, Intel Xeon).", "rev-vdW-DF2 single point on a slab in our DFT code, with a search for lower electronic states, 6 runs (84 to 86 atoms): 54 to 824 s each on 16 vCPUs (AMD EPYC, Intel Xeon).", "a search for a fragment's poses with the learned potential PET-MAD (74 atoms): 314 s on 16 vCPUs (AMD EPYC).", "a search for a fragment's poses among spectators with the learned potential PET-MAD (86 atoms): 830 s on 16 vCPUs (Intel Xeon).", "r²SCAN+rVV10 single point on a slab in our DFT code, with a search for lower electronic states, 4 runs (84 to 86 atoms): 136 to 323 s each on 16 vCPUs (AMD EPYC, Intel Xeon).", "optB88-vdW single point on a slab in our DFT code, with a search for lower electronic states, 4 runs (84 to 86 atoms): 41 to 98 s each on 16 vCPUs (AMD EPYC, Intel Xeon).", "RPBE single point on a slab in our DFT code, with a search for lower electronic states, 4 runs (84 to 86 atoms): 55 to 78 s each on 16 vCPUs (AMD EPYC, Intel Xeon).", "rev-vdW-DF2 force constants of an adsorbate by finite differences in our DFT code (86 atoms): 300 s on 16 vCPUs (Intel Xeon).", "rev-vdW-DF2 relaxation with a molecule's height held in our DFT code, with the learned potential PET-MAD choosing the steps, 2 runs (86 atoms): 123 to 162 s each on 16 vCPUs (Intel Xeon)."]}